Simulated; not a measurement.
{"formula": "LaAc2NpO8", "space_group": "P2/m", "property": "orbital make-up of the electronic states", "method": {"name": "r²SCAN, with Löwdin's projections of the states", "program": "our DFT code", "known_error": "In our tests on 61 crystals, our DFT code and VASP agreed within 0.05 eV on a centre and 1 point on a share nine times in ten, but another choice of orbitals often changes a share by 10 to 60% of itself, and typically moves a centre by 0.1 eV, or by 0.3 for an early metal's d and 0.7 for a metal's p."}, "notes": ["Our DFT code projects the states on free atoms' orbitals, made orthogonal by Löwdin's method, and our own script averages over energy, so counts and shares are approximate.", "A shell's centre is the mean energy of the middle 80% of its filled states, over all its element's atoms, and its marks are the means around their 10% and 90% points. Its count includes its share of the bonds, so a formally empty shell has one too.", "What a shell has below the lowest energy that is counted, as in the 2s bands of N, O and F, is left out, so its count can be short.", "Energies are from the valence-band top, and states are counted down to −12 eV. A shell may have gaps between its marks, so its centre is a mean and needn't be a level. Weight in a distant band can pull a mark far out, and the centre too.", "In reality the 5f states of Np are much changed by spin–orbit coupling and by correlation, which are left out, so their figures are only a rough guide.", "The shares of the highest filled and the lowest empty state are means over any states that are degenerate with them. Those within 0.3 eV can differ, since a flatter band nearby can outweigh that state.", "The rest of the states lies in shells that aren't named, such as most elements' outer s, or in no orbital, as between the atoms. Most metals' empty p shells aren't projected on, so their neighbours' counts and shares take in part of that weight.", "The d shells of La, Ac and Np are wide enough to take in part of the neighbours' states, so their weight in the filled states can be too high.", "The f shell of La is empty in the free atom, so its count is mixed in from other states, and its weight in the filled states depends much on the projection.", "The f shell of Ac is empty in the free atom, so its count is mixed in from other states, and its weight in the filled states depends much on the projection.", "The remaining notes are on the crystal's structure and ground state.", "Where empty 5f levels set the gap, that in r²SCAN can be far narrower than a hybrid functional's, and we haven't tested it against measurement.", "With spin–orbit coupling a gap in r²SCAN is usually too narrow, so it needn't be nearer the real one than the gap without."], "structure": {"cell": {"a": 4.125, "b": 7.855, "c": 5.775, "beta": 95.41}, "sites": [["La", "1a", 0, 0, 0], ["Ac", "2l", 0.5, 0.2498, 0.5], ["Np", "1b", 0, 0.5, 0], ["O", "2m", 0.4948, 0, 0.2499], ["O", "2n", 0.4179, 0.5, 0.2013], ["O", "4o", 0.0451, 0.2919, 0.7785]], "relaxed_in": "r²SCAN", "starting_structure": "a calculated one from the Alexandria database"}, "values": {"filled_shells": {"La 5d": {"electrons_per_atom": 1.1, "centre_eV": -1.94, "lower_mark_eV": -3.6, "upper_mark_eV": -0.8}, "La 4f": {"electrons_per_atom": 0.2, "centre_eV": -0.88, "lower_mark_eV": -2.5, "upper_mark_eV": -0.2}, "Ac 6d": {"electrons_per_atom": 1.1, "centre_eV": -2.37, "lower_mark_eV": -4.1, "upper_mark_eV": -0.8}, "Ac 5f": {"electrons_per_atom": 0.4, "centre_eV": -1.65, "lower_mark_eV": -4.2, "upper_mark_eV": -0.4}, "Np 6d": {"electrons_per_atom": 1.6, "centre_eV": -3.78, "lower_mark_eV": -4.5, "upper_mark_eV": -2.5}, "Np 5f": {"electrons_per_atom": 3.6, "centre_eV": -2.21, "lower_mark_eV": -3.4, "upper_mark_eV": -0.9}, "O 2p": {"electrons_per_atom": 4.6, "centre_eV": -1.98, "lower_mark_eV": -3.9, "upper_mark_eV": -0.5}}, "shares_within_0.3_eV_of_the_valence_band_top_percent": {"O 2p": 85, "Ac 5f": 3, "La 4f": 2, "Ac 6d": 2, "Np 5f": 2, "La 5d": 1, "the rest": 4}, "shares_within_0.3_eV_of_the_conduction_band_bottom_percent": {"Np 5f": 90, "O 2p": 9, "the rest": 1}, "shares_of_the_highest_filled_state_percent": {"O 2p": 88, "La 4f": 4, "Ac 5f": 4, "Ac 6d": 1, "the rest": 3}, "shares_of_the_lowest_empty_state_percent": {"Np 5f": 97, "O 2p": 2, "the rest": 1}}, "ground_state": {"method": "r²SCAN", "program": "our DFT code", "energy_above_hull_meV_per_atom": 27, "magnetic_order": "none"}, "run_times": {"this_property": ["Our DFT code, r²SCAN single point with density of states (12 atoms, 140 k-points, 980-point k-mesh for the density of states): 56 s on 16 vCPUs (Intel Xeon)."]}}